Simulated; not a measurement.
{"formula": "Al2BiAs", "space_group": "I-42d", "property": "surface energy and band edges", "of": {"face": "(1 0 1)", "termination": "half a plane of Al, with Bi at 0.67 Å beneath it as cut"}, "method": {"name": "r²SCAN+rVV10 on a slab, with HSE06 for the band edges that are marked so", "program": "dft", "known_error": "In our tests on ten faces, ionisation energies were on average 0.4 eV off in HSE06 and 0.8 in r²SCAN, and up to 1.1 and 1.7 too low (MgO), and seven faces' affinities 0.3 and 0.4 eV off on average, and up to 0.9 and 1.2; the surface energy is untested."}, "notes": ["The band edges are the crystal's own, and leave out the face's states in the gap.", "The cut leaves half of one plane on each side, and a face that ends in a whole plane can have very different values.", "The cut breaks 7.5 Al–Bi (2.72 Å) and 2.5 Al–As (2.48 Å) bonds per nm², for the two new faces together.", "The slab is bare and stoichiometric. A learned potential (PET-OMat) chose its cut and starting positions, from which r²SCAN+rVV10 relaxed it, with its middle held. A reconstruction may have been missed.", "The remaining notes are on the crystal's structure and ground state.", "Without spin–orbit coupling, the gap in r²SCAN+rVV10 of a compound of Pb, Bi or Po can be far wider than the real one, as it is in PbTe and Bi₂Te₃.", "With spin–orbit coupling a gap in r²SCAN+rVV10 is usually too narrow, so it needn't be nearer the real one than the gap without."], "caution": "Some of these results are doubtful; see the notes after them.", "values": {"surface_energy_J_per_m2": 1.12, "ionisation_energy_eV": 5.19, "electron_affinity_eV": 3.99, "ionisation_energy_hse06_eV": 5.34, "electron_affinity_hse06_eV": 3.94, "gap_at_face_eV": 0.29, "filled_surface_states_above_valence_top_eV": 0.71, "empty_surface_states_below_conduction_bottom_eV": 0.21, "tensile_surface_stress_averaged_over_directions_N_per_m": 0.7, "outer_atoms_move_out_from_slab_middle_A": {"Al": -1.94}}, "structure": {"cell": {"a": 6.004, "c": 11.914}, "sites": [["Al", "8d", 0.2852, 0.25, 0.125], ["Bi", "4a", 0, 0, 0], ["As", "4b", 0, 0, 0.5]], "relaxed_in": "r²SCAN+rVV10", "starting_structure": "a calculated one from the Alexandria database", "slab": {"atoms": 64, "thickness_A": 21.4, "surface_cell": {"a": 6.0, "b": 13.34, "gamma": 90.0}}}, "ground_state": {"method": "r²SCAN+rVV10", "program": "dft", "energy_above_hull_meV_per_atom": 44, "magnetic_order": "none"}, "notes_on_the_results": {"notes": ["Relaxing moves Al atoms by up to 2.1 Å, so the values are of a face that has rearranged, and may no longer end as it was cut.", "The values leave out spin–orbit coupling, which takes the crystal's gap from 1.21 to 0.91 eV, and can move both band edges.", "Another cut of this face gives 0.98 J/m², as the mean of its two sides.", "Another cut of this face, which the learned potential puts about as low or lower, wasn't calculated to the end or failed a check."]}, "run_times": {"this_property": ["The learned potential PET-OMat, first guess at the structure, which DFT may not use (8 atoms): 11 s on 4 vCPUs (AMD EPYC).", "The learned potential PET-OMat, screening and relaxations of candidate slabs, 4 runs (at most 128 atoms): from 48 s (1 face) to 6.0 min (13 faces) on 16 vCPUs (AMD EPYC), summing to 9.3 min.", "r²SCAN+rVV10 relaxation in a fixed cell, 8 runs (cell with vacuum): from 18 s (24 atoms, 9 k-points, 4 steps) to 1.9 min (64 atoms, 8 k-points, 10 steps) on 16 vCPUs (AMD EPYC), summing to 7.3 min.", "r²SCAN+rVV10 single point, 8 runs: from 8 s (8 atoms, 54 k-points) to 34 s (24 atoms, 9 k-points, cell with vacuum) on 4 vCPUs (AMD EPYC), summing to 2.7 min.", "r²SCAN+rVV10 single point, 15 runs: from 16 s (24 atoms, 25 k-points, cell with vacuum) to 3.1 min (64 atoms, 45 k-points, cell with vacuum) on 16 vCPUs (AMD EPYC), summing to 11 min.", "r²SCAN+rVV10 single point with band energies, 4 runs (cell with vacuum): from 37 s (32 atoms, 25 k-points, bands at 16 k-points) to 2.1 min (64 atoms, 15 k-points, bands at 17 k-points) on 16 vCPUs (AMD EPYC), summing to 5.0 min.", "r²SCAN+rVV10 single point with band energies, 2 runs (8 atoms, bands at 1 k-point): 7 s (75 k-points) and 7 s (32 k-points) on 4 vCPUs (AMD EPYC).", "HSE06 single point with band energies (8 atoms, 75 k-points, bands at 4 k-points): 27 s on 16 vCPUs (AMD EPYC).", "HSE06 single point, 4 runs (cell with vacuum): from 40 s (24 atoms, 9 k-points) to 2.6 min (48 atoms, 6 k-points) on 16 vCPUs (AMD EPYC), summing to 6.5 min.", "Together these used 11 vCPU-hours.", "These runs were for 5 cuts of its faces together."]}}